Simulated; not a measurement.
{"formula": "NbCrB4", "space_group": "Immm", "property": "magnetic ground state among collinear orders", "method": {"name": "r²SCAN", "program": "dft", "known_error": "On metals of V to Ni other than oxides and halides in our tests, it told rightly whether a magnet has a net moment or is an antiferromagnet in 82 of 96, made strong magnets' net moments 14% too large on average, and gave moments to 13 of 22 that have no magnetic order. Its competing phases and elements may have used any of our builds. Put on one zero, their energies agreed within 0.13 meV per atom in nine of ten, but about one magnetic run in fifty ended in another state."}, "notes": ["The moments are spins alone, and a site's is that within a sphere whose radius is about 0.4 of its atom's shortest bond.", "r²SCAN puts the magnetic metals Cr, Fe and Co too low in energy beside many of their compounds, so one that has been made can seem unstable, most of all where that element is among its competing phases.", "Plain r²SCAN's moments in the antiferromagnetic metals that we tested were about right where the measured ones are large, but 1 to 2 μB too high where those are about 2 μB or less. Plain r²SCAN also gives moments, small or large, to many metals that have no magnetic order."], "caution": "Some of these results are doubtful; see the notes after them.", "values": {"magnetic_order": "antiferromagnetic", "kind_of_order_is_decided_in_this_method": true, "net_moment_μB_per_formula_unit": 0.0, "site_moments_μB": {"Cr": [2.4, -2.4]}, "list_of_orders": [{"order": "the ground state's order (spins opposed in none of the Cr–Cr pairs at 3.04 Å, half at 4.48 Å and all at 5.25 Å)", "energy_meV_per_magnetic_atom": -18.8}, {"order": "parallel spins", "energy_meV_per_magnetic_atom": 0}, {"order": "spins opposed in none of the Cr–Cr pairs at 3.04 Å, all at 4.48 Å and none at 5.25 Å", "energy_meV_per_magnetic_atom": 13.7}, {"order": "spins opposed in half of the Cr–Cr pairs at 3.04 Å, 3/4 at 4.48 Å and none at 5.25 Å", "energy_meV_per_magnetic_atom": 42}, {"order": "spins opposed in all of the Cr–Cr pairs at 3.04 Å, half at 4.48 Å and all at 5.25 Å", "energy_meV_per_magnetic_atom": 51}]}, "structure": {"cell": {"a": 3.041, "b": 5.27, "c": 6.533}, "sites": [["Nb", "2a", 0, 0, 0], ["Cr", "2c", 0.5, 0.5, 0], ["B", "8l", 0, 0.3326, 0.2474]], "relaxed_in": "r²SCAN", "starting_structure": "a calculated one from the Open Quantum Materials Database"}, "ground_state": {"method": "r²SCAN", "program": "dft", "energy_above_hull_meV_per_atom": 48}, "notes_on_the_results": {"notes": ["By their coarse meshes of k-points, the list's energies can be several meV off.", "Spins are parallel out to 3.04 Å, and opposed in half of the Cr–Cr pairs at 4.46 Å and in all at 5.27 Å. The spins form alternating (011) layers, 4.1 Å apart.", "This is the lowest state found from eight collinear starts. The list's distances and energies, per Cr, are from rougher runs with fewer k-points, on the structure relaxed from parallel spins. With the two compared states relaxed and with the full k-points, this state lies 30 meV per Cr below parallel spins. The list leaves out further states, from +75 up.", "In its magnetic order, a distortion strains the crystal by up to 0.2%, which is averaged out in the structure that is given."]}}